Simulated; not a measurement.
{"formula": "ScTiAs2", "space_group": "R-3m", "property": "magnetocrystalline anisotropy and orbital moments", "method": {"name": "r²SCAN with spin–orbit coupling, in the projected form, by second variation, summed by tetrahedra", "program": "dft", "known_error": "On 20 ferromagnetic metals in our tests, given their measured structures and orders, it had the measured easy direction for 16 and the anisotropy constant within a factor of two for 10, but another order can reverse its sign. r²SCAN has no unique form for spins that can tilt. On 60 random magnets with small cells, in the DFT code but with smearing, older PAW data and coarser k-meshes, the spin–orbit part in its multicollinear form, which we trust less, differed from the projected form's by a median of 21%, and had the other sign for 6. In the projected form, second variation came within 10% of self-consistent runs for 56 of the 58 of those that had both."}, "notes": ["The anisotropy is for 0 K, and includes the dipolar energy. We haven't tested the orbital moments against measurements."], "caution": "The crystal's structure or ground state is in some doubt; see the notes after the results.", "structure": {"cell": {"a": 3.748, "c": 18.531}, "sites": [["Sc", "3a", 0, 0, 0], ["Ti", "3b", 0, 0, 0.5], ["As", "6c", 0, 0, 0.2458]], "relaxed_in": "r²SCAN", "starting_structure": "a calculated one from the Alexandria database"}, "values": {"anisotropy_constant_MJ_per_m3": -0.048, "anisotropy_energy_meV_per_magnetic_atom": -0.023, "easy_plane_at_right_angles_to": "c", "direction_is_clear_of_the_k_point_error": true, "spin_magnetisation_T": 0.07, "orbital_moments_μB": {"spins along c": {"Ti": -0.004}, "spins along a": {"Ti": -0.006}}}, "ground_state": {"method": "r²SCAN", "program": "dft", "energy_above_hull_meV_per_atom": 51, "magnetic_order": "ferromagnetic", "kind_of_order_is_decided_in_this_method": false}, "notes_on_the_results": {"notes": ["Spin–orbit coupling is added to the collinear state by second variation. In r²SCAN the spin moments within atomic spheres are Ti 0.37 μB.", "The spins lie in the plane at right angles to c. Along c they cost 0.0227 meV per magnetic atom more, so K = −0.048 MJ/m³, to within about 0.005 from the k-points and how they are summed.", "In meV per magnetic atom, the energy along a less that along c is made of −0.0186 from spin–orbit coupling in second variation with smearing, −0.0034 from removing the smearing and −0.0007 from the dipolar fields between the atoms (without a sample's shape). Half the change in each element's spin–orbit energy is Sc −0.0002, Ti −0.0026, As −0.0142. That splits what two elements cause together equally between them, and would add up to the first part if second order were exact.", "Orbital moments are means over a site's atoms, projected on orthogonalised (Löwdin) atomic orbitals, in second variation, and positive where parallel to the atom's spin.", "The anisotropy field 2|K|/M would be 1.83 T, but no field, magnetic hardness or energy product is given as a value where μ₀M is under 0.2 T.", "The dipolar part is summed over the spin density of the run without spin–orbit coupling. It leaves out each atom's field on itself, taking an atom to be all the points that lie nearest to it. With touching spheres as the atoms, it would be −0.0006 meV per magnetic atom, in place of −0.0007.", "In its projected form, r²SCAN sees the spin density only along the direction that is being tested, so a tilt of the spins away from that direction has no exchange field.", "The finest k-mesh has 4,000 points. The directions' energies are summed on it by tetrahedra, which have no smearing but converge more slowly with the k-mesh. The density, the spin and orbital moments and the elements' shares have a Gaussian smearing of 0.1 eV. The PAW data and the cutoff, of 429 eV, are the defaults of the DFT code.", "The remaining notes are on the crystal's structure and ground state.", "The magnetic order is undecided, since the lowest states are too close to rank with confidence. DFT often gives a metal weak moments that the real one lacks, so this one's may not be real."]}, "run_times": {"this_property": ["r²SCAN single point (4 atoms, 500 k-points, spin-polarised): 9 s on 4 vCPUs (Intel Xeon).", "NumPy and SciPy, dipolar sum over the spin density: 2 s on 4 vCPUs (Intel Xeon).", "r²SCAN single point with force-theorem magnetic anisotropy, continued from the converged state (4 atoms, 500 k-points, 4,000-point k-mesh for the non-self-consistent bands, spin-polarised): 61 s on 4 vCPUs (Intel Xeon).", "Together these used 4.8 vCPU-minutes."]}}